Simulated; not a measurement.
{"formula": "BaSeS3", "space_group": "P2_1/m", "property": "relaxed structure and formation energy", "method": {"name": "r²SCAN+rVV10", "program": "dft"}, "notes": ["A learned potential took the relaxation's first steps, and DFT finished it. No distortion of lower symmetry was looked for, except any that an order of spins or orbitals brings, so the crystal may be unstable against one.", "The hull is built from a list of measured and predicted phases of these elements, in the same method. Most of those were relaxed by a learned potential and then loosely by DFT, which in a few left the potential's cell as it was.", "A label such as S1 counts that element's sites, in the structure's order.", "The formation energy is relative to bcc Ba, trigonal Se and orthorhombic S₈.", "The gap in r²SCAN+rVV10 is typically 20 to 30% too narrow, by our tests."], "structure": {"cell": {"a": 5.759, "b": 6.669, "c": 7.301, "beta": 107.8}, "sites": [["Ba", "2e", 0.1851, 0.25, 0.2857], ["Se", "2e", 0.4625, 0.25, 0.8575], ["S", "2e", 0.8368, 0.25, 0.8405], ["S", "4f", 0.3069, 0.5116, 0.6809]], "relaxed_in": "r²SCAN+rVV10", "before_relaxation": {"source": "a calculated one from the Alexandria database", "space_group": "P2_1/m", "cell": {"a": 5.894, "b": 6.732, "c": 7.857, "beta": 110.83}, "sites": [["Ba", "2e", 0.169, 0.25, 0.2935], ["Se", "2e", 0.4788, 0.25, 0.8453], ["S", "2e", 0.8565, 0.25, 0.8518], ["S", "4f", 0.3225, 0.5131, 0.6751]]}}, "values": {"formation_energy_eV_per_atom": -0.986, "energy_above_hull_meV_per_atom": 71, "cohesive_energy_eV_per_atom": 3.82, "band_gap_eV": 1.3, "gap_is_direct": true, "least_direct_gap_eV": 1.3, "density_g_per_cm3": 3.89, "volume_Å3_per_atom": 26.7, "magnetic_order": "none", "dimensions_of_bonding": 3, "is_polar": false, "nearest_neighbours_Å": {"Se–S": 2.19, "Ba–S": 3.26}, "neighbours": {"Ba": "9 S at 3.26 to 3.45 Å and 2 Se at 3.92 and 3.99 Å [2 more Se at 4.20 Å]", "Se": "3 S (2 at 2.19 and 1 at 2.20 Å) and 2 Ba at 3.92 and 3.99 Å", "S1": "1 Se at 2.20 Å and 3 Ba (1 at 3.26 and 2 at 3.45 Å)", "S2": "1 Se at 2.19 Å and 3 Ba (1 at 3.26, 1 at 3.27 and 1 at 3.32 Å)"}, "lowest_mixture_of_other_formulas": [{"formula": "BaS3", "space_group": "P-42_1m", "share_of_atoms": 0.8, "formation_energy_eV_per_atom": -1.321, "structure_is_from": "the Materials Project"}, {"formula": "Se", "share_of_atoms": 0.2}], "energy_above_that_mixture_meV_per_atom": 71}, "notes_on_the_results": {"notes": ["Through its 9 S, Ba shares edges with 8 Ba and 3 Se, and corners with 2 Ba and 3 Se. Through its 3 S, Se shares edges with 3 Ba, and corners with 3 Ba.", "Another structure of this formula, one built by analogy with a form of BaTeS₃, in space group Pnma, lies 36 meV per atom below the crystal. That structure has a formation energy of −1.022 eV per atom and 26.3 Å³ per atom, and is listed with 20 atoms in its primitive cell. On its own mesh of k-points, that structure's gap is 1.6 eV in r²SCAN+rVV10.", "No moments survive from a start with parallel spins.", "The band gap is direct, at the zone-boundary point k = (0.5, 0, 0). Here k is in the reciprocal axes of the conventional cell."], "on_the_method": {"known_error": "On compounds with a large volume per atom in our tests, it missed measured formation enthalpies by 0.06 eV per atom and volumes by 1.7% on average. Its competing phases and elements may have used any of our builds. Put on one zero, their energies agreed within 0.13 meV per atom in nine of ten, but about one magnetic run in fifty ended in another state."}}, "run_times": {"relaxation_and_ground_state": ["The learned potential PET-MAD, first guess at the structure, which DFT may not use (10 atoms): 12 s on 4 vCPUs (AMD EPYC).", "r²SCAN+rVV10 single point (10 atoms, 36 k-points, spin-polarised): 15 s on 4 vCPUs (AMD EPYC).", "r²SCAN+rVV10 single point (10 atoms, 150 k-points): 8 s on 16 vCPUs (AMD EPYC).", "r²SCAN+rVV10 relaxation (10 atoms, 36 k-points, 6 steps): 7 s on 16 vCPUs (AMD EPYC).", "r²SCAN+rVV10 single point with band energies (10 atoms, 36 k-points, bands at 89 k-points): 8 s on 16 vCPUs (AMD EPYC).", "r²SCAN+rVV10 single point with band energies, 2 runs (10 atoms, 36 k-points): 8 s (bands at 10 k-points) and 11 s (bands at 22 k-points) on 4 vCPUs (AMD EPYC).", "Together these used 9.2 vCPU-minutes."]}}